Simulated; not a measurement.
{"formula": "Ca3Pd2Au4", "space_group": "C2/m", "property": "Bader charges", "method": {"name": "r²SCAN, with Bader's analysis of the density", "program": "our DFT code", "known_error": "In our tests on over 100 crystals, our DFT code's and VASP's mean charges of an element differed by 0.01 e in the median, and by about 0.3 e at most, in perchlorates, where our DFT code's match a calculation with all the electrons."}, "notes": ["Sites are numbered by element in the order of the structure's list, and are given only where an element's atoms differ by 0.05 e or more.", "A Bader charge is not an oxidation state: in a salt it's usually smaller, and in an alloy it also counts how the atoms share the space.", "Our own script averages the atoms' charges, and gives any maximum of the density on a bond between two like atoms of a non-metal or metalloid to those atoms.", "Electrons between the atoms, as in an electride, count as an atom's unless the density has a maximum there.", "The values leave out spin–orbit coupling."], "structure": {"cell": {"a": 10.139, "b": 4.584, "c": 8.715, "beta": 100.98}, "sites": [["Ca", "2a", 0, 0, 0], ["Ca", "4i", 0.3849, 0, 0.6206], ["Pd", "4i", 0.2839, 0, 0.2455], ["Au", "4i", 0.0931, 0, 0.6335], ["Au", "4i", 0.2874, 0, 0.9232]], "relaxed_in": "r²SCAN", "starting_structure": "a calculated one from the Alexandria database"}, "values": {"mean_charges_e": {"Ca": 1.44, "Pd": -0.55, "Au": -0.81}, "charges_of_unlike_sites_e": {"Au1": -0.88, "Au2": -0.73}, "mean_basin_volumes_Å3": {"Ca": 14.2, "Pd": 24.0, "Au": 27.1}}, "ground_state": {"method": "r²SCAN", "program": "our DFT code", "energy_above_hull_meV_per_atom": 76, "magnetic_order": "none"}, "run_times": {"this_property": ["Our DFT code, r²SCAN single point with Bader charges (9 atoms, 480 k-points): 12 s on 16 vCPUs (AMD EPYC)."]}}